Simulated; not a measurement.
{"material": "amorphous SiO₂/largely crystalline HfO₂ with an oxide layer of 50% Li and 50% Mg", "family": "dipole layers between amorphous silica and largely crystalline hafnia", "design": {"dopant": "Li", "codopant": "Mg", "share": 50}, "added_cations_1e14_per_cm2": {"Li": 3.63, "Mg": 3.63}, "method": "Learned potentials made this structure. NEP89 quenched the two films, and PET-MAD relaxed them, and then, with every mass set to 25 u, melted the middle of the stack at 5000 K, held it at 3200 K for 4.5 ps, cooled it to 1400 K in 9 ps and then to 100 K, and relaxed it. r²SCAN at 500 eV (PAW, Γ point, dipole correction) then relaxed it for up to 12 steps, towards 0.12 eV/Å. Atoms tagged 0 stayed where the potentials put them, and those tagged 2 moved as one body. The undoped stacks' and crystalline oxides' values were calculated beforehand in the DFT code, with the same PAW files. A threshold shift is the vacuum step of a blank, which is the same stack with a layer of HfO₂, less this stack's.", "check_against_measurements": "This method missed its check: for six elements, differences between mean shifts were 0.32 V off, where 0.25 was allowed and predicting no change gives 0.44. That supports a large change's direction, and not its size. The other quantities are unchecked. No measured shift was compared for Li.", "limits": "There is no silicon channel, gate metal or fixed charge, and the layer was put at the interface by hand. The potentials have no explicit long-range electrostatics. PET-MAD's energies favour large dipoles more than r²SCAN's do, so it probably exaggerates differences between layers. The slab's free faces can set its gap. The melt's height is fixed by an assumed volume for each oxide, which the added thickness mostly repeats.", "note": "This is one small glass. Its step scatters from glass to glass by 0.6 to 1.2 V, depending on the layer, so only the mean of many is a prediction. A state's shares are as the DFT code divides it among the atoms, and another division would give other shares.", "zero_of_the_shifts": "The blank only adds HfO₂ to HfO₂, which should shift nothing, yet its vacuum step lies 0.26 ± 0.05 V from that of the stack with no layer, for an unknown cause. So the zero of these shifts is unsure by about that much, and those from the blank were mostly more negative than the measured ones.", "threshold_shift_of_all_cells_V": {"mean": -0.678, "standard_error": 0.085, "cells": 128, "mean_from_the_stack_with_no_layer": -0.414}, "r2SCAN": {"vacuum_step_hafnia_less_silica_eV": -1.496, "slab_gap_eV": 3.223, "highest_filled_state_shares": {"O": 0.95, "Si": 0.01, "Hf": 0.04, "Mg": 0.0, "Li": 0.0}, "lowest_empty_state_shares": {"O": 0.41, "Si": 0.0, "Hf": 0.59, "Mg": 0.0, "Li": 0.0}, "threshold_shift_V": -0.179, "largest_force_left_eV_per_angstrom": 0.069, "dopants": {"Li": {"effective_coordination_number": 3.1, "oxygen_bond_angstrom": 1.969, "share_of_its_oxygens_on_Si": 0.69, "share_of_its_oxygens_on_Hf": 0.54}, "Mg": {"effective_coordination_number": 3.66, "oxygen_bond_angstrom": 2.017, "share_of_its_oxygens_on_Si": 0.71, "share_of_its_oxygens_on_Hf": 0.5}}, "Si_O_Si_bridges": 39, "oxygens_on_one_Si": 18, "O_O_bonds": 0}, "structure_from_the_learned_potentials": {"cell_angstrom": [10.5, 10.5, 28.0], "elements": "O O O Si O O O Si Si Si O O O O Si O O O O O O O O O O Si Si O O O Si Si O Si O O Si O O O Si Si Si O Si O O Si O O O O O O O O Si O Si O O Si Si O Si O Si Si O Si O O O Hf O O Hf O O Hf O O O Hf O O Hf Hf Hf O O Hf Hf O O O Hf Hf O O O O O O O Hf O Hf Hf Hf O O O O O O O Hf O O Hf O O Hf O Hf O O O Hf Hf O Hf O O O O O O O O Hf Hf O Mg Li O Li O Li O O Mg Mg Li O Mg O", "tags": "10011101101011011000001010011010111000100000101001110010001011000011011122122111111212222111221121222212211112121222111122112111111121211222212111111111111111", "positions_angstrom": [[6.214, 1.8, 12.077], [8.244, 7.063, 5.203], [1.873, 1.411, 7.022], [2.541, 0.905, 13.544], [6.916, 1.439, 14.863], [2.539, 6.317, 10.145], [1.326, 9.439, 7.291], [6.768, 5.75, 10.976], [9.535, 2.548, 9.607], [7.905, 9.722, 8.498], [7.265, 4.303, 11.648], [9.821, 8.393, 6.481], [7.443, 6.952, 11.804], [2.621, 2.407, 14.053], [4.308, 3.884, 6.411], [0.095, 3.419, 12.496], [5.823, 3.183, 9.864], [9.495, 9.501, 8.828], [7.973, 9.884, 5.288], [5.726, 4.216, 5.688], [7.394, 2.097, 5.555], [3.8, 10.243, 7.516], [9.178, 1.271, 13.146], [7.485, 3.846, 7.604], [7.336, 5.78, 9.436], [7.238, 3.66, 5.992], [0.405, 1.994, 6.771], [10.412, 1.639, 10.652], [9.024, 5.495, 14.568], [1.698, 5.361, 7.758], [3.546, 5.458, 11.055], [2.68, 9.256, 8.139], [3.421, 3.93, 10.508], [2.389, 6.292, 13.848], [8.066, 2.137, 10.159], [7.784, 0.582, 7.617], [1.443, 4.853, 6.227], [3.001, 4.612, 5.717], [8.544, 7.969, 14.047], [8.394, 4.509, 5.213], [8.338, 4.94, 8.462], [3.43, 1.327, 7.412], [1.965, 6.646, 8.697], [0.536, 7.417, 8.754], [7.984, 8.341, 12.505], [4.382, 4.26, 8.015], [9.421, 4.18, 9.446], [0.031, 8.687, 7.884], [7.431, 8.528, 7.46], [2.896, 9.656, 9.685], [1.668, 7.723, 13.683], [6.776, 9.392, 12.658], [0.649, 3.451, 6.135], [0.347, 5.81, 5.424], [6.776, 9.796, 9.628], [4.195, 2.248, 6.324], [9.213, 5.822, 5.739], [9.158, 5.789, 7.366], [8.136, 6.764, 15.119], [9.852, 1.128, 5.891], [1.426, 8.638, 16.635], [10.436, 1.851, 12.327], [8.248, 0.815, 6.064], [3.086, 7.684, 8.078], [8.273, 8.459, 6.044], [10.147, 2.132, 8.167], [1.158, 10.102, 16.004], [4.35, 3.344, 9.337], [3.798, 1.894, 8.884], [6.862, 2.785, 11.036], [10.239, 10.128, 15.21], [5.121, 5.892, 11.014], [9.256, 1.033, 20.521], [5.333, 9.87, 21.222], [8.747, 7.13, 16.594], [4.059, 2.727, 22.42], [5.532, 6.19, 20.909], [3.903, 7.958, 16.588], [9.521, 7.756, 20.05], [2.433, 4.429, 18.663], [4.501, 4.065, 15.81], [5.752, 0.933, 17.382], [9.145, 9.797, 18.797], [2.952, 7.753, 22.166], [6.503, 9.356, 19.306], [1.164, 4.403, 20.727], [5.426, 2.657, 20.879], [7.886, 0.99, 22.058], [0.495, 6.399, 20.709], [6.839, 2.727, 18.751], [3.741, 2.709, 18.237], [5.426, 9.391, 17.022], [2.712, 4.406, 22.029], [3.513, 9.708, 22.615], [9.057, 3.899, 20.25], [7.338, 6.561, 19.732], [0.094, 2.601, 20.986], [2.452, 0.812, 18.761], [6.132, 8.138, 21.711], [6.981, 5.978, 22.407], [3.918, 4.31, 20.384], [6.447, 4.376, 20.502], [6.157, 7.502, 17.456], [8.846, 9.511, 22.02], [1.258, 8.348, 21.257], [10.315, 4.65, 15.872], [1.515, 4.039, 16.963], [5.024, 6.129, 16.289], [7.585, 0.662, 18.446], [8.107, 7.612, 21.581], [9.379, 8.899, 11.929], [9.255, 2.66, 22.539], [8.844, 1.584, 17.219], [1.581, 2.736, 22.592], [1.683, 6.161, 22.47], [1.236, 0.744, 21.051], [5.086, 9.71, 15.056], [7.764, 4.576, 18.691], [2.285, 10.276, 14.779], [1.441, 9.612, 19.092], [10.344, 9.84, 20.458], [3.986, 7.78, 20.508], [1.23, 2.448, 19.182], [5.847, 0.386, 13.537], [6.27, 0.047, 22.797], [5.404, 2.89, 17.167], [6.299, 4.776, 17.384], [3.665, 5.841, 17.954], [3.897, 0.363, 12.863], [2.624, 8.012, 18.14], [8.85, 1.227, 15.226], [9.35, 4.594, 17.591], [8.018, 4.304, 21.905], [1.456, 0.858, 16.985], [6.549, 0.929, 20.493], [1.444, 6.383, 18.95], [6.578, 6.445, 15.019], [6.78, 2.742, 22.388], [9.411, 6.036, 21.917], [3.936, 0.931, 20.544], [4.137, 6.018, 22.428], [7.991, 8.134, 18.211], [2.812, 1.126, 22.19], [3.776, 9.802, 18.252], [10.468, 8.797, 13.608], [10.034, 10.084, 10.698], [3.803, 6.587, 14.561], [0.139, 2.281, 17.492], [9.999, 2.87, 15.29], [1.785, 3.81, 12.936], [1.516, 5.148, 14.611], [1.18, 0.775, 12.637], [4.84, 10.1, 9.765], [2.682, 3.683, 15.429], [9.036, 4.37, 12.972], [7.495, 9.684, 16.917], [3.425, 8.601, 14.748], [2.816, 5.449, 12.486]]}, "structure_after_r2SCAN": {"cell_angstrom": [10.5, 10.5, 28.0], "elements": "O O O Si O O O Si Si Si O O O O Si O O O O O O O O O O Si Si O O O Si Si O Si O O Si O O O Si Si Si O Si O O Si O O O O O O O O Si O Si O O Si Si O Si O Si Si O Si O O O Hf O O Hf O O Hf O O O Hf O O Hf Hf Hf O O Hf Hf O O O Hf Hf O O O O O O O Hf O Hf Hf Hf O O O O O O O Hf O O Hf O O Hf O Hf O O O Hf Hf O Hf O O O O O O O O Hf Hf O Mg Li O Li O Li O O Mg Mg Li O Mg O", "tags": "10011101101011011000001010011010111000100000101001110010001011000011011122122111111212222111221121222212211112121222111122112111111121211222212111111111111111", "positions_angstrom": [[6.369, 1.899, 12.141], [8.244, 7.063, 5.203], [1.873, 1.411, 7.022], [2.87, 0.923, 13.449], [7.257, 1.442, 14.843], [2.582, 6.29, 10.127], [1.326, 9.439, 7.291], [6.879, 5.826, 10.962], [9.617, 2.572, 9.623], [7.905, 9.722, 8.498], [7.332, 4.36, 11.591], [9.821, 8.393, 6.481], [7.629, 6.99, 11.789], [2.995, 2.417, 13.99], [4.308, 3.884, 6.411], [0.375, 3.456, 12.462], [5.902, 3.098, 9.821], [9.495, 9.501, 8.828], [7.973, 9.884, 5.288], [5.726, 4.216, 5.688], [7.394, 2.097, 5.555], [3.8, 10.243, 7.516], [9.521, 1.259, 13.157], [7.485, 3.846, 7.604], [7.383, 5.841, 9.408], [7.238, 3.66, 5.992], [0.405, 1.994, 6.771], [10.567, 1.686, 10.623], [9.354, 5.486, 14.559], [1.698, 5.361, 7.758], [3.677, 5.508, 11.011], [2.68, 9.256, 8.139], [3.565, 3.956, 10.53], [2.683, 6.322, 13.867], [8.175, 2.141, 10.213], [7.784, 0.582, 7.617], [1.443, 4.853, 6.227], [3.001, 4.612, 5.717], [8.86, 7.953, 14.021], [8.394, 4.509, 5.213], [8.338, 4.94, 8.462], [3.43, 1.327, 7.412], [1.965, 6.646, 8.697], [0.536, 7.417, 8.754], [8.274, 8.34, 12.493], [4.382, 4.26, 8.015], [9.442, 4.198, 9.442], [0.031, 8.687, 7.884], [7.431, 8.528, 7.46], [2.864, 9.664, 9.686], [1.94, 7.74, 13.707], [7.12, 9.441, 12.683], [0.649, 3.451, 6.135], [0.347, 5.81, 5.424], [6.756, 9.803, 9.616], [4.195, 2.248, 6.324], [9.213, 5.822, 5.739], [9.158, 5.789, 7.366], [8.476, 6.756, 15.11], [9.852, 1.128, 5.891], [1.823, 8.71, 16.616], [10.721, 1.886, 12.29], [8.248, 0.815, 6.064], [3.086, 7.684, 8.078], [8.273, 8.459, 6.044], [10.147, 2.132, 8.167], [1.517, 10.156, 15.966], [4.42, 3.324, 9.327], [3.798, 1.894, 8.884], [6.953, 2.829, 11.024], [10.579, 10.137, 15.204], [5.236, 5.998, 10.955], [9.637, 1.089, 20.515], [5.714, 9.926, 21.216], [9.094, 7.137, 16.577], [4.44, 2.783, 22.414], [5.913, 6.247, 20.903], [4.276, 7.999, 16.596], [9.906, 7.818, 20.053], [2.794, 4.481, 18.654], [4.861, 4.088, 15.811], [6.13, 0.979, 17.4], [9.524, 9.846, 18.791], [3.333, 7.809, 22.16], [6.898, 9.4, 19.313], [1.545, 4.459, 20.72], [5.807, 2.713, 20.873], [8.267, 1.047, 22.051], [0.876, 6.456, 20.703], [7.219, 2.778, 18.76], [4.112, 2.745, 18.233], [5.789, 9.454, 16.997], [3.093, 4.462, 22.023], [3.894, 9.764, 22.608], [9.44, 3.964, 20.247], [7.729, 6.604, 19.71], [0.475, 2.658, 20.98], [2.833, 0.874, 18.74], [6.512, 8.195, 21.705], [7.362, 6.034, 22.401], [4.299, 4.366, 20.378], [6.828, 4.432, 20.496], [6.524, 7.564, 17.445], [9.227, 9.568, 22.014], [1.639, 8.404, 21.25], [10.666, 4.641, 15.854], [1.882, 4.067, 16.958], [5.376, 6.163, 16.296], [7.959, 0.71, 18.46], [8.488, 7.668, 21.575], [9.67, 8.866, 11.891], [9.636, 2.716, 22.533], [9.201, 1.614, 17.212], [1.962, 2.792, 22.585], [2.064, 6.218, 22.464], [1.617, 0.8, 21.045], [5.372, 9.789, 15.047], [8.131, 4.626, 18.686], [2.595, 10.318, 14.699], [1.821, 9.672, 19.085], [10.724, 9.897, 20.452], [4.367, 7.836, 20.502], [1.595, 2.491, 19.174], [6.154, 0.417, 13.524], [6.651, 0.104, 22.791], [5.782, 2.934, 17.171], [6.651, 4.828, 17.398], [4.049, 5.868, 17.963], [4.195, 0.314, 12.746], [2.998, 8.09, 18.149], [9.186, 1.224, 15.228], [9.709, 4.588, 17.577], [8.399, 4.36, 21.898], [1.84, 0.907, 16.948], [6.93, 0.985, 20.487], [1.829, 6.44, 18.949], [6.916, 6.449, 15.019], [7.161, 2.799, 22.381], [9.792, 6.092, 21.911], [4.317, 0.987, 20.537], [4.518, 6.075, 22.422], [8.36, 8.183, 18.19], [3.192, 1.183, 22.184], [4.154, 9.863, 18.247], [10.761, 8.807, 13.584], [10.27, 10.092, 10.651], [4.098, 6.619, 14.575], [0.499, 2.326, 17.487], [10.358, 2.861, 15.284], [2.074, 3.829, 12.927], [1.846, 5.144, 14.615], [1.515, 0.856, 12.528], [4.81, 10.138, 9.849], [3.051, 3.666, 15.414], [9.331, 4.431, 12.928], [7.866, 9.73, 16.905], [3.741, 8.632, 14.761], [3.058, 5.515, 12.482]]}, "run_times": ["melt and quench of 2 cells with the learned potential PET-MAD, 64 runs (158 atoms): 2,810 to 4,881 s each on 4 vCPUs (AMD EPYC, Intel Xeon).", "r²SCAN relaxation, 128 runs (158 atoms): 86 to 916 s each on 16 vCPUs (AMD EPYC, Intel Xeon).", "HSE06 single point, 4 runs (158 atoms): 367 to 1,049 s each on 16 vCPUs (AMD EPYC, Intel Xeon)."]}